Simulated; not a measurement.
{"step": "SiF2N(CH3)2* → N(CH3)2* + SiF2*", "face": "C49-TiSi₂(021)", "about": "Part of a network of reactions for the thermal atomic layer deposition of TiSi2 on itself. The slab was cut from the crystal at rev-vdW-DF2's lattice (a = 3.537, b = 13.585, c = 3.572 Å), and is 8.6 Å thick, with its lowest 56% of atoms held and Si outermost. In rev-vdW-DF2 it had the lowest surface energy, by only 0.1%, of 34 endings of 9 low-index faces that aren't polar, each in its smallest cell, at chemical potentials midway between those of the film's equilibria with its two neighbouring solids. In rev-vdW-DF2's tests of this slab with Cl, CO and an adatom, a finer k-mesh than the energies' moved an energy of adsorption by up to 0.010 eV (0.7%), a wider cell (where the site was the same) by 0.01 eV (0.8%), and more held layers by 0.04 eV (3.3%), where the percentages are of those energies' mean size. By rev-vdW-DF2's static energies this ending would take up more Si even at the film's Si-poor limit, so a lone fragment here binds to a face that would probably be partly covered. The solid TiSi2 of a cycle's reactions is the usual form, against which this one's static energy is -0.015 eV an atom in rev-vdW-DF2. The film is taken to be this form of the crystal, though it may grow in another, or be amorphous.", "method": "Plane-wave PAW DFT in our DFT code. rev-vdW-DF2 made the structures and vibrations, from starts that learned potentials proposed, and r²SCAN+rVV10, optB88-vdW and RPBE are single points on those structures. optB88-vdW is close kin to rev-vdW-DF2, so their agreement shows little, and RPBE has no dispersion, so it binds large fragments too weakly. A star marks what is adsorbed. Each fragment is alone in its cell on a clean face, where a film that grows is crowded and rough. Energies are electronic, with no zero-point energy unless they say so. The slab is Ti30Si60, with its lowest 50 atoms held, in a cell of 1.36 nm² by 25 Å, with a dipole correction. Its k-mesh is 2×2 shifted for structures and 3×3 for energies, which are extrapolated from a Gaussian smearing of 0.2 eV. Each energy had a search for lower electronic states. rev-vdW-DF2's also tested for a magnet, and the other methods have spin only where it found one. Wavenumbers are with the slab held still, so by the reduced mass the stretch of a bond to one of its atoms is too low, by up to about half where that atom is much the lighter. Reactants and products are each at their lowest found, and apart, from runs that aren't among those timed here. Atoms count as bonded within 1.22 times the sum of their covalent radii plus 0.1 Å, and hollows of different stacking aren't told apart.", "search": "The learned potential PET-MAD began 18 scans and 40 guesses with the bonds half made, and refined the lowest, which it also tried at 24 other places. Another learned potential climbed from 32 copies of the lowest tops. DFT tried 3 of the lowest paths, and a lower one may exist. Moves between sites and conformers are taken to be faster than the step. One calculator jumped between all these structures, which is the likely cause of any warning on its trajectory's energy.", "known_errors": ["Against 15 barriers of small molecules on Ru, Rh, Ir and NiAl, derived from measurements (three are those of functionals that match molecular beams, one of them RPBE), the mean absolute error was 0.41 eV (46% of the mean size) in rev-vdW-DF2, 0.50 (55%) in r²SCAN+rVV10, 0.35 (39%) in optB88-vdW and 0.16 (18%) in RPBE. On average rev-vdW-DF2 put the 7 from the gas 0.56 eV (77%) too low, the 5 splittings on the surface 0.29 eV (31%) too low and the 3 recombinations 0.28 eV (22%) too high. In rev-vdW-DF2, 29 differences between them of over 0.2 eV (0.87 on average) were 58% off, and 86% had the right sign. So rev-vdW-DF2 missed our pass mark (0.2 eV and 25%, with differences under 50% off and 85% right in sign). RPBE met it. Trends between faces are barely tested. No measured case had a halogen, a precursor or a large ligand, or was on Mo or a silicide.", "A random 162 steps were searched again on PET-MAD alone, about three times as hard and from another seed. In rev-vdW-DF2 its top was over 0.1 eV lower (about 14% of a typical barrier) in 24, and that much higher in 11. Only 10 of the lower ones were converged saddles that lead to the products, and those were at most 0.5 eV lower.", "As a test of the program alone, VASP made r²SCAN+rVV10 single points on the same structures for 1099 steps of smaller fragments without spin. Its barriers differed from our DFT code's by a mean 0.004 eV (0.6% of their mean size), and by at most 0.03."], "outcome": "The top is a saddle that was converged on DFT's forces, with a negative curvature along its mode. DFT relaxations from its two sides gave the structures before and after it. Those could stop at 0.05 eV/Å, so either may be a shelf and no true minimum.", "top_above_the_reactants_eV": {"r²SCAN+rVV10": 0.76, "RPBE": 0.43}, "reaction_energy_eV": {"rev-vdW-DF2": -0.22, "r²SCAN+rVV10": -0.31, "optB88-vdW": -0.17, "RPBE": -0.31, "range": "0.14 eV, 55% of their mean size (0.14 eV without RPBE)", "signs": "agree"}, "rates": {"about": "By transition-state theory, at kT/h over the highest in free energy of the top and the two sides, with no tunnelling, diffusion or count of equivalent paths. Where two fragments meet, a constant is per site, and is to be multiplied by both coverages. The adsorbate's atoms vibrate harmonically on a rigid slab, with imaginary modes and those under 50 cm⁻¹ raised to that, which understates the entropy of what is loosely bound.", "°C": [200, 300, 400], "forward": {"rev-vdW-DF2_zero_point_change_to_the_top_eV": -0.07, "rev-vdW-DF2_prefactor_over_the_top_at_300_°C_per_s": "6.1e+13", "log10_rate_constant_per_s": {"rev-vdW-DF2": [6.4, 7.8, 8.7], "r²SCAN+rVV10": [6.3, 7.6, 8.6], "optB88-vdW": [6.4, 7.7, 8.7], "RPBE": [9.8, 10.5, 11.1], "range": [3.5, 2.9, 2.5], "range_without_RPBE": [0.1, 0.2, 0.1]}}, "backward": {"rev-vdW-DF2_zero_point_change_to_the_top_eV": -0.04, "rev-vdW-DF2_prefactor_over_the_top_at_300_°C_per_s": "4.0e+13", "log10_rate_constant_per_s": {"rev-vdW-DF2": [3.7, 5.4, 6.7], "r²SCAN+rVV10": [2.5, 4.5, 5.9], "optB88-vdW": [4.2, 5.9, 7.1], "RPBE": [6.1, 7.5, 8.4], "range": [3.6, 3.0, 2.5], "range_without_RPBE": [1.7, 1.4, 1.2]}}}, "in_rev-vdW-DF2": {"apart": {"SiF2N(CH3)2*": "N to 1 Si; Si to 1 Si and 1 Ti", "N(CH3)2*": "N to 1 Si and 1 Ti", "SiF2*": "Si to 2 Si"}, "along_the_path": {"before": {"eV_against_the_top_on_the_structures_mesh": -0.73, "parting_N5–Si10_Å": 1.91, "bonded": "N to 1 Si; Si to 1 Si and 1 Ti"}, "top": {"eV_against_the_top_on_the_structures_mesh": 0.0, "parting_N5–Si10_Å": 3.54, "bonded": "N to 1 Si; Si to 2 Si and 1 Ti"}, "after": {"eV_against_the_top_on_the_structures_mesh": -0.22, "parting_N5–Si10_Å": 4.15, "bonded": "N to 1 Si; Si to 2 Si"}}, "at_the_top": {"bonds_to_the_slab_Å": {"N5–Si(s)": [1.74], "Si10–Si(s)": [2.33, 2.61], "Si10–Ti(s)": [2.69]}, "own_bonds_Å": {"C1–N5": 1.46, "N5–C6": 1.45, "Si10–F11": 1.63, "Si10–F12": 1.62}, "bader_charge_e": -0.89, "bader_charges_e": {"C1": 0.33, "N5": -1.42, "C6": 0.34, "Si10": 1.49, "F11": -0.86, "F12": -0.86}, "work_function_eV": {"clean": 4.95, "with_it": 4.82}, "d_band_centre_of_the_bonded_atoms_when_clean_eV": 1.01, "largest_move_of_a_slab_atom_Å": 0.22, "wavenumbers_cm-1": "37i 50 74 82 110 118 131 141 172 178 256 260 279 285 363 525 774 795 937 1041 1061 1105 1156 1241 1388 1410 1413 1423 1431 1454 2876 2891 2933 2950 2990 2993", "structure_Å": "C1 0.00 0.00 2.82; H2 0.19 -0.88 3.46; H3 -0.93 -0.18 2.26; H4 -0.15 0.88 3.47; N5 1.11 0.22 1.90; C6 2.40 0.37 2.56; H7 2.33 1.11 3.37; H8 3.16 0.72 1.84; H9 2.74 -0.59 2.98; Si10 0.29 3.59 1.25; F11 -0.87 4.07 2.30; F12 1.45 3.28 2.33; Si(s) 0.85 0.14 0.19; Ti(s) 0.63 2.58 -1.22; Si(s) 0.56 5.28 -0.34; Si(s) -1.70 2.42 0.04"}}, "run_times": ["a search for a fragment's poses with the learned potential PET-MAD (102 atoms): 723 s on 16 vCPUs (AMD EPYC).", "a search for a step's saddles with the learned potential PET-MAD (102 atoms): 1,227 s on 16 vCPUs (AMD EPYC).", "rev-vdW-DF2 search for a saddle and its ends in our DFT code, with the learned potential PET-MAD choosing the steps, 2 runs (102 atoms): 264 to 1,255 s each on 16 vCPUs (AMD EPYC, Intel Xeon).", "rev-vdW-DF2 relaxation of a slab in our DFT code (90 atoms): 52 s on 16 vCPUs (Intel Xeon).", "rev-vdW-DF2 single point on a slab in our DFT code, with a search for lower electronic states, 3 runs (90 to 102 atoms): 31 to 344 s each on 16 vCPUs (AMD EPYC, Intel Xeon).", "r²SCAN+rVV10 single point on a slab in our DFT code, with a search for lower electronic states, 2 runs (90 to 102 atoms): 119 to 470 s each on 16 vCPUs (AMD EPYC, Intel Xeon).", "optB88-vdW single point on a slab in our DFT code, with a search for lower electronic states, 2 runs (90 to 102 atoms): 33 to 92 s each on 16 vCPUs (AMD EPYC).", "RPBE single point on a slab in our DFT code, with a search for lower electronic states, 2 runs (90 to 102 atoms): 44 to 76 s each on 16 vCPUs (AMD EPYC).", "searches for saddles and their ends with a learned potential, and not DFT (102 atoms): 54 s on one shared H100.", "rev-vdW-DF2 force constants of an adsorbate by finite differences in our DFT code, 2 runs (102 atoms): 654 to 1,155 s each on 16 vCPUs (AMD EPYC, Intel Xeon)."]}